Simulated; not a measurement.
{"formula": "LaPt2GeSb", "space_group": "P2_1/m", "property": "electric field gradients and quadrupole couplings", "method": {"name": "r²SCAN", "program": "dft", "known_error": "These runs use's own PAW data, which differ from the ground state's."}, "notes": ["The gradients are for atoms at rest. Vzz is the tensor's principal value of largest size. A coupling is the size of eQVzz/h, for the isotope's tabulated quadrupole moment Q (Stone, IAEA, INDC(NDS)-0833, 2021). A site's number counts its element's sites in the structure's order.", "Spin–orbit coupling is left out, which can move the gradients at and beside Pt and Sb. In our tests it moved some heavy elements' by next to nothing, and Bi's in Bi₂Se₃ by over half."], "caution": "Some of these results are doubtful; see the notes after them.", "structure": {"cell": {"a": 4.559, "b": 4.537, "c": 10.221, "beta": 91.4}, "sites": [["La", "2e", 0.2363, 0.25, 0.2609], ["Pt", "2e", 0.2533, 0.25, 0.6063], ["Pt", "2e", 0.7993, 0.25, 0.0051], ["Ge", "2e", 0.7483, 0.25, 0.4999], ["Sb", "2e", 0.2899, 0.25, 0.8646]], "relaxed_in": "r²SCAN", "starting_structure": "a guess, made by putting other elements into another crystal's structure, and relaxing or resizing it with learned potentials"}, "values": {"sites": {"La": {"Vzz_1e21_V_per_m2": -4.07, "asymmetry": 0.39, "isotope": "139La", "quadrupole_coupling_size_MHz": 20.3, "highest_NQR_line_MHz": 4.28}, "Pt1": {"Vzz_1e21_V_per_m2": -2.94, "asymmetry": 0.99}, "Pt2": {"Vzz_1e21_V_per_m2": 6.1, "asymmetry": 0.37, "Vzz_axis": "at 77° to its shortest bond (to Sb)"}, "Ge": {"Vzz_1e21_V_per_m2": -6.0, "asymmetry": 0.2, "isotope": "73Ge", "quadrupole_coupling_size_MHz": 28.4, "highest_NQR_line_MHz": 4.72}, "Sb": {"Vzz_1e21_V_per_m2": 4.26, "asymmetry": 0.17, "isotope": "121Sb", "quadrupole_coupling_size_MHz": 55.9, "highest_NQR_line_MHz": 16.7}}}, "ground_state": {"method": "r²SCAN", "program": "dft", "energy_above_hull_meV_per_atom": 0, "magnetic_order": "none"}, "notes_on_the_results": {"notes": ["By Löwdin's projections in the DFT code, Pt1's d orbitals hold 8.95 electrons, and dxy + dx²−y² − (dxz + dyz)/2 − dz² is −0.10, with z along the axis of Vzz; Pt2's d orbitals hold 9.12 electrons, and dxy + dx²−y² − (dxz + dyz)/2 − dz² is −0.01, with z along the axis of Vzz. These counts move charge from anions to cations, so they compare only between sites with like neighbours, and to about 0.03 electron. A positive imbalance makes Vzz more positive, but uneven p orbitals, which aren't counted, often outweigh it.", "The gradient at Pt1 and Pt2 is what is left of large parts that cancel.", "At La, Ge and Sb, a coarser mesh of k-points may change the gradient by up to a quarter, or by 0.04 × 10²¹ V/m² where it is small.", "We haven't compared a gradient at Pt1 and Pt2 with measurement, so the known error doesn't cover it.", "Where the asymmetry is near 1, Vzz's sign and axis say little.", "The remaining notes are on the crystal's structure and ground state.", "The crystal's relaxation began in space group P-1 with 10 atoms in the primitive cell, and ended within 0.03 Å of the higher symmetry of space group P2_1/m."]}, "run_times": {"this_property": ["r²SCAN single point with electric field gradients (10 atoms, 1,872 k-points): 1.9 min on 16 vCPUs (Intel Xeon).", "r²SCAN single point with electric field gradients on a coarser k-mesh as a check (10 atoms, 896 k-points): 88 s on 16 vCPUs (Intel Xeon).", "r²SCAN single point (10 atoms, 432 k-points): 38 s on 16 vCPUs (AMD EPYC).", "Together these used 64 vCPU-minutes."]}}